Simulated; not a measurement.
{"series": "Responses to fields and strains: GaN with n In on cation sites, in a cell of 48 formula units, as a film at -3% strain", "what_changes": "the number n", "about": "These values are gathered from the members' own records, and the series may have further members that aren't given here. A pair of members is compared in the methods that have both. The methods disagree on it if two put it in opposite orders, each by more than any stated margin, and it's otherwise too close to tell if one is within that margin. Signs are counted likewise. A percentage is null where the mean size is within the margin. Agreement between methods doesn't show that they're right.", "quantities": [{"quantity": "the wurtzite phase's static permittivity along c", "methods_and_checks": ["DFT, for one domain at 0 K, from structures that the learned potential PET-MAD proposed. Each functional has its own relaxations. Against measurements, the static permittivity of stress-free cells in r²SCAN+rVV10 had errors of +0 to +1% (2 values) in GaN."], "members": [{"member": "n = 0 (Ga48N48)", "r²SCAN+rVV10": 10.19, "r²SCAN": 10.28, "PBEsol": 10.79, "LDA": 10.33}, {"member": "n = 4 (Ga44In4N48)", "r²SCAN+rVV10": 10.49, "r²SCAN": 10.6, "PBEsol": 11.15, "LDA": 10.66}, {"member": "n = 8 (Ga40In8N48)", "r²SCAN+rVV10": 10.8, "r²SCAN": 10.91, "PBEsol": 11.5, "LDA": 10.99}, {"member": "n = 16 (Ga32In16N48)", "r²SCAN+rVV10": 11.4, "r²SCAN": 11.52, "PBEsol": 12.26, "LDA": 11.67}], "agreement": {"margin": 0.05, "all methods": {"on_each_member's_sign": {"agree": 4, "disagree": 0}, "on_each_pair's_order": {"agree": 6, "disagree": 0}}, "r²SCAN against r²SCAN+rVV10": {"on_each_member's_sign": {"agree": 4, "disagree": 0}, "on_each_pair's_order": {"agree": 6, "disagree": 0}, "mean_difference": 0.107, "mean_absolute_difference_as_percent_of_the_mean_size": 1.0, "mean_absolute_difference_in_changes_between_members_as_percent_of_their_mean_size": 2.3}, "PBEsol against r²SCAN+rVV10": {"on_each_member's_sign": {"agree": 4, "disagree": 0}, "on_each_pair's_order": {"agree": 6, "disagree": 0}, "mean_difference": 0.705, "mean_absolute_difference_as_percent_of_the_mean_size": 6.6, "mean_absolute_difference_in_changes_between_members_as_percent_of_their_mean_size": 20.8}, "LDA against r²SCAN+rVV10": {"on_each_member's_sign": {"agree": 4, "disagree": 0}, "on_each_pair's_order": {"agree": 6, "disagree": 0}, "mean_difference": 0.192, "mean_absolute_difference_as_percent_of_the_mean_size": 1.8, "mean_absolute_difference_in_changes_between_members_as_percent_of_their_mean_size": 10.4}}}, {"quantity": "the wurtzite phase's e33, in C/m²", "methods_and_checks": ["DFT, for one domain at 0 K, from structures that the learned potential PET-MAD proposed. Each functional has its own relaxations. This quantity wasn't checked against measurements in GaN."], "members": [{"member": "n = 0 (Ga48N48)", "r²SCAN+rVV10": 0.49, "r²SCAN": 0.43, "PBEsol": 0.46, "LDA": 0.53}, {"member": "n = 4 (Ga44In4N48)", "r²SCAN+rVV10": 0.53, "r²SCAN": 0.46, "PBEsol": 0.48, "LDA": 0.55}, {"member": "n = 8 (Ga40In8N48)", "r²SCAN+rVV10": 0.56, "r²SCAN": 0.49, "PBEsol": 0.51, "LDA": 0.58}, {"member": "n = 16 (Ga32In16N48)", "r²SCAN+rVV10": 0.61, "r²SCAN": 0.54, "PBEsol": 0.56, "LDA": 0.63}], "agreement": {"margin": 0.015, "all methods": {"on_each_member's_sign": {"agree": 4, "disagree": 0}, "on_each_pair's_order": {"agree": 6, "disagree": 0}}, "r²SCAN against r²SCAN+rVV10": {"on_each_member's_sign": {"agree": 4, "disagree": 0}, "on_each_pair's_order": {"agree": 6, "disagree": 0}, "mean_difference": -0.0675, "mean_absolute_difference_as_percent_of_the_mean_size": 12.3, "mean_absolute_difference_in_changes_between_members_as_percent_of_their_mean_size": 7.7}, "PBEsol against r²SCAN+rVV10": {"on_each_member's_sign": {"agree": 4, "disagree": 0}, "on_each_pair's_order": {"agree": 6, "disagree": 0}, "mean_difference": -0.045, "mean_absolute_difference_as_percent_of_the_mean_size": 8.2, "mean_absolute_difference_in_changes_between_members_as_percent_of_their_mean_size": 15.4}, "LDA against r²SCAN+rVV10": {"on_each_member's_sign": {"agree": 4, "disagree": 0}, "on_each_pair's_order": {"agree": 6, "disagree": 0}, "mean_difference": 0.025, "mean_absolute_difference_as_percent_of_the_mean_size": 4.6, "mean_absolute_difference_in_changes_between_members_as_percent_of_their_mean_size": 15.4}}}, {"quantity": "the wurtzite phase's d33 with its plane clamped, in pm/V", "methods_and_checks": ["DFT, for one domain at 0 K, from structures that the learned potential PET-MAD proposed. Each functional has its own relaxations. This quantity wasn't checked against measurements in GaN."], "members": [{"member": "n = 0 (Ga48N48)", "r²SCAN+rVV10": 1.04, "r²SCAN": 0.93, "PBEsol": 1.02, "LDA": 1.1}, {"member": "n = 4 (Ga44In4N48)", "r²SCAN+rVV10": 1.17, "r²SCAN": 1.04, "PBEsol": 1.13, "LDA": 1.22}, {"member": "n = 8 (Ga40In8N48)", "r²SCAN+rVV10": 1.3, "r²SCAN": 1.17, "PBEsol": 1.26, "LDA": 1.34}, {"member": "n = 16 (Ga32In16N48)", "r²SCAN+rVV10": 1.57, "r²SCAN": 1.42, "PBEsol": 1.51, "LDA": 1.59}], "agreement": {"margin": 0.05, "all methods": {"on_each_member's_sign": {"agree": 4, "disagree": 0}, "on_each_pair's_order": {"agree": 6, "disagree": 0}}, "r²SCAN against r²SCAN+rVV10": {"on_each_member's_sign": {"agree": 4, "disagree": 0}, "on_each_pair's_order": {"agree": 6, "disagree": 0}, "mean_difference": -0.13, "mean_absolute_difference_as_percent_of_the_mean_size": 10.2, "mean_absolute_difference_in_changes_between_members_as_percent_of_their_mean_size": 7.0}, "PBEsol against r²SCAN+rVV10": {"on_each_member's_sign": {"agree": 4, "disagree": 0}, "on_each_pair's_order": {"agree": 6, "disagree": 0}, "mean_difference": -0.04, "mean_absolute_difference_as_percent_of_the_mean_size": 3.1, "mean_absolute_difference_in_changes_between_members_as_percent_of_their_mean_size": 7.0}, "LDA against r²SCAN+rVV10": {"on_each_member's_sign": {"agree": 4, "disagree": 0}, "on_each_pair's_order": {"agree": 6, "disagree": 0}, "mean_difference": 0.0425, "mean_absolute_difference_as_percent_of_the_mean_size": 3.3, "mean_absolute_difference_in_changes_between_members_as_percent_of_their_mean_size": 7.6}}}, {"quantity": "the wurtzite phase's thickness coupling kt², in %", "methods_and_checks": ["DFT, for one domain at 0 K, from structures that the learned potential PET-MAD proposed. Each functional has its own relaxations. This quantity wasn't checked against measurements in GaN."], "members": [{"member": "n = 0 (Ga48N48)", "r²SCAN+rVV10": 0.6, "r²SCAN": 0.4, "PBEsol": 0.5, "LDA": 0.6}, {"member": "n = 4 (Ga44In4N48)", "r²SCAN+rVV10": 0.7, "r²SCAN": 0.5, "PBEsol": 0.6, "LDA": 0.7}, {"member": "n = 8 (Ga40In8N48)", "r²SCAN+rVV10": 0.8, "r²SCAN": 0.6, "PBEsol": 0.6, "LDA": 0.8}, {"member": "n = 16 (Ga32In16N48)", "r²SCAN+rVV10": 0.9, "r²SCAN": 0.8, "PBEsol": 0.8, "LDA": 1.0}], "agreement": {"margin": 0.15, "all methods": {"on_each_member's_sign": {"agree": 4, "disagree": 0}, "on_each_pair's_order": {"agree": 2, "disagree": 0, "too_close_to_tell": 4}}, "r²SCAN against r²SCAN+rVV10": {"on_each_member's_sign": {"agree": 4, "disagree": 0}, "on_each_pair's_order": {"agree": 3, "disagree": 0, "too_close_to_tell": 3}, "mean_difference": -0.175, "mean_absolute_difference_as_percent_of_the_mean_size": 23.3, "mean_absolute_difference_in_changes_between_members_as_percent_of_their_mean_size": 30.0}, "PBEsol against r²SCAN+rVV10": {"on_each_member's_sign": {"agree": 4, "disagree": 0}, "on_each_pair's_order": {"agree": 2, "disagree": 0, "too_close_to_tell": 4}, "mean_difference": -0.125, "mean_absolute_difference_as_percent_of_the_mean_size": 16.7, "mean_absolute_difference_in_changes_between_members_as_percent_of_their_mean_size": 30.0}, "LDA against r²SCAN+rVV10": {"on_each_member's_sign": {"agree": 4, "disagree": 0}, "on_each_pair's_order": {"agree": 3, "disagree": 0, "too_close_to_tell": 3}, "mean_difference": 0.025, "mean_absolute_difference_as_percent_of_the_mean_size": 3.3, "mean_absolute_difference_in_changes_between_members_as_percent_of_their_mean_size": 30.0}}}, {"quantity": "the wurtzite phase's C33, in GPa", "methods_and_checks": ["DFT, for one domain at 0 K, from structures that the learned potential PET-MAD proposed. Each functional has its own relaxations. Against measurements, the stiffness of stress-free cells in r²SCAN+rVV10 had errors of −2 to +5% (5 values) in GaN."], "members": [{"member": "n = 0 (Ga48N48)", "r²SCAN+rVV10": 474.0, "r²SCAN": 467.0, "PBEsol": 448.0, "LDA": 480.0}, {"member": "n = 4 (Ga44In4N48)", "r²SCAN+rVV10": 449.0, "r²SCAN": 443.0, "PBEsol": 425.0, "LDA": 456.0}, {"member": "n = 8 (Ga40In8N48)", "r²SCAN+rVV10": 427.0, "r²SCAN": 421.0, "PBEsol": 405.0, "LDA": 435.0}, {"member": "n = 16 (Ga32In16N48)", "r²SCAN+rVV10": 390.0, "r²SCAN": 384.0, "PBEsol": 371.0, "LDA": 398.0}], "agreement": {"margin": 1.5, "all methods": {"on_each_member's_sign": {"agree": 4, "disagree": 0}, "on_each_pair's_order": {"agree": 6, "disagree": 0}}, "r²SCAN against r²SCAN+rVV10": {"on_each_member's_sign": {"agree": 4, "disagree": 0}, "on_each_pair's_order": {"agree": 6, "disagree": 0}, "mean_difference": -6.25, "mean_absolute_difference_as_percent_of_the_mean_size": 1.4, "mean_absolute_difference_in_changes_between_members_as_percent_of_their_mean_size": 1.1}, "PBEsol against r²SCAN+rVV10": {"on_each_member's_sign": {"agree": 4, "disagree": 0}, "on_each_pair's_order": {"agree": 6, "disagree": 0}, "mean_difference": -22.8, "mean_absolute_difference_as_percent_of_the_mean_size": 5.2, "mean_absolute_difference_in_changes_between_members_as_percent_of_their_mean_size": 8.4}, "LDA against r²SCAN+rVV10": {"on_each_member's_sign": {"agree": 4, "disagree": 0}, "on_each_pair's_order": {"agree": 6, "disagree": 0}, "mean_difference": 7.25, "mean_absolute_difference_as_percent_of_the_mean_size": 1.7, "mean_absolute_difference_in_changes_between_members_as_percent_of_their_mean_size": 2.6}}}]}